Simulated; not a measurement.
{"material": "amorphous SiO₂/largely crystalline HfO₂ with an oxide layer of 50% B and 50% Sc", "family": "dipole layers between amorphous silica and largely crystalline hafnia", "design": {"dopant": "B", "codopant": "Sc", "share": 50}, "added_cations_1e14_per_cm2": {"B": 3.63, "Sc": 3.63}, "method": "Learned potentials made this structure. NEP89 quenched the two films, and PET-MAD relaxed them, and then, with every mass set to 25 u, melted the middle of the stack at 5000 K, held it at 3200 K for 4.5 ps, cooled it to 1400 K in 9 ps and then to 100 K, and relaxed it. r²SCAN at 500 eV (PAW, Γ point, dipole correction) then relaxed it for up to 12 steps, towards 0.12 eV/Å. Atoms tagged 0 stayed where the potentials put them, and those tagged 2 moved as one body. The undoped stacks' and crystalline oxides' values were calculated beforehand in the DFT code, with the same PAW files. A threshold shift is the vacuum step of a blank, which is the same stack with a layer of HfO₂, less this stack's.", "check_against_measurements": "This method missed its check: for six elements, differences between mean shifts were 0.32 V off, where 0.25 was allowed and predicting no change gives 0.44. That supports a large change's direction, and not its size. The other quantities are unchecked. No measured shift was compared for B. Measured with Sc alone, in other stacks: −0.05 V for a whole film of its oxide, with fixed charge taken out (Adachi et al., ECS Transactions 11(4), 157, 2007).", "limits": "There is no silicon channel, gate metal or fixed charge, and the layer was put at the interface by hand. The potentials have no explicit long-range electrostatics. PET-MAD's energies favour large dipoles more than r²SCAN's do, so it probably exaggerates differences between layers. The slab's free faces can set its gap. The melt's height is fixed by an assumed volume for each oxide, which the added thickness mostly repeats.", "note": "This is one small glass. Its step scatters from glass to glass by 0.6 to 1.2 V, depending on the layer, so only the mean of many is a prediction. A state's shares are as the DFT code divides it among the atoms, and another division would give other shares.", "zero_of_the_shifts": "The blank only adds HfO₂ to HfO₂, which should shift nothing, yet its vacuum step lies 0.26 ± 0.05 V from that of the stack with no layer, for an unknown cause. So the zero of these shifts is unsure by about that much, and those from the blank were mostly more negative than the measured ones. This layer's mean shift is negative from the blank and positive from the stack with no layer, so the calculation doesn't show which way it moves a threshold.", "threshold_shift_of_all_cells_V": {"mean": -0.208, "standard_error": 0.075, "cells": 126, "mean_from_the_stack_with_no_layer": 0.061}, "r2SCAN": {"vacuum_step_hafnia_less_silica_eV": -1.207, "slab_gap_eV": 4.027, "highest_filled_state_shares": {"O": 0.95, "Si": 0.0, "Hf": 0.04, "B": 0.0, "Sc": 0.0}, "lowest_empty_state_shares": {"O": 0.38, "Si": 0.0, "Hf": 0.48, "B": 0.0, "Sc": 0.14}, "threshold_shift_V": -0.364, "largest_force_left_eV_per_angstrom": 0.093, "dopants": {"B": {"effective_coordination_number": 2.89, "oxygen_bond_angstrom": 1.372, "share_of_its_oxygens_on_Si": 0.09, "share_of_its_oxygens_on_Hf": 0.73}, "Sc": {"effective_coordination_number": 4.88, "oxygen_bond_angstrom": 2.108, "share_of_its_oxygens_on_Si": 0.11, "share_of_its_oxygens_on_Hf": 0.89}}, "Si_O_Si_bridges": 46, "oxygens_on_one_Si": 4, "O_O_bonds": 0}, "structure_from_the_learned_potentials": {"cell_angstrom": [10.5, 10.5, 29.0], "elements": "O Si Si O O Si Si O O Si O O O O O O Si Si O O O O O Si O O O O O Si O O Si Si Si O O O O O Si O Si O O Si O Si O O O O O O Si Si Si O Si O Si O O O O O Si Si Si O O O O O O O Hf O O Hf Hf O Hf O Hf O O Hf O O O Hf O O Hf O Hf O O Hf O O O O Hf O O O Hf Hf O O O Hf O Hf O Hf O O O Hf O Hf O Hf O O O Hf O O Hf O O Hf O Hf O O O Hf O O O O B B O O O Sc Sc B O Sc O O O O B O Sc O", "tags": "01110110100100100000110011110000010110001101001101000110001101001101100012212112121121211212222111121122221221122221211121122112121112212211212211111111111111111111", "positions_angstrom": [[3.617, 1.126, 7.59], [1.099, 0.558, 13.082], [8.958, 1.128, 12.027], [9.588, 1.527, 10.579], [2.63, 7.328, 5.763], [6.985, 5.724, 11.94], [3.515, 1.371, 11.685], [6.095, 4.151, 6.0], [1.784, 5.904, 14.745], [1.507, 3.139, 6.386], [9.418, 0.23, 6.217], [2.061, 8.282, 10.248], [2.141, 4.634, 6.147], [0.182, 6.115, 6.209], [6.345, 2.862, 10.275], [10.441, 2.784, 6.053], [6.279, 2.517, 6.19], [1.749, 6.162, 6.539], [7.219, 9.412, 7.068], [8.988, 1.961, 8.14], [3.818, 10.327, 12.023], [7.499, 5.886, 15.876], [2.459, 2.173, 5.489], [8.832, 9.543, 7.169], [6.528, 4.261, 12.508], [7.431, 0.289, 9.938], [8.043, 8.111, 10.405], [6.303, 9.621, 11.922], [9.32, 8.074, 6.773], [2.61, 7.685, 8.858], [4.846, 8.746, 6.53], [6.202, 2.205, 7.789], [6.778, 5.261, 6.99], [1.177, 8.251, 11.608], [9.443, 6.507, 7.145], [10.113, 1.406, 13.158], [1.059, 2.831, 15.181], [1.699, 2.822, 7.98], [9.465, 6.393, 8.776], [7.808, 2.2, 5.738], [5.18, 7.322, 10.11], [6.008, 6.08, 10.682], [3.26, 8.761, 6.306], [10.381, 7.426, 11.132], [5.09, 1.649, 5.473], [9.194, 1.832, 6.515], [3.104, 1.624, 10.118], [4.854, 9.16, 12.428], [9.324, 9.931, 8.668], [8.459, 5.68, 11.213], [3.969, 6.852, 9.172], [2.619, 8.9, 7.784], [6.53, 4.688, 8.49], [0.941, 9.796, 12.075], [6.301, 2.794, 11.88], [3.077, 2.262, 8.617], [6.088, 8.315, 7.436], [6.265, 6.781, 6.946], [9.112, 6.879, 10.321], [2.149, 1.675, 12.515], [3.602, 1.123, 5.959], [0.689, 7.984, 14.902], [8.343, 5.433, 6.646], [1.749, 6.509, 8.146], [8.754, 10.034, 12.03], [4.501, 7.951, 11.427], [5.746, 3.326, 8.867], [8.833, 0.859, 9.302], [7.594, 9.536, 11.004], [5.972, 8.356, 9.068], [3.092, 10.142, 5.456], [4.138, 3.494, 8.717], [1.901, 7.776, 16.97], [0.363, 7.95, 21.52], [0.412, 9.702, 23.475], [1.568, 9.858, 19.681], [1.778, 9.7, 22.0], [1.988, 4.86, 17.398], [1.734, 1.639, 17.682], [7.026, 2.693, 22.019], [2.831, 9.004, 18.372], [5.615, 0.948, 21.53], [6.141, 7.309, 14.976], [4.804, 2.243, 12.195], [9.618, 4.444, 23.111], [3.917, 7.324, 18.836], [8.47, 9.698, 23.541], [2.802, 3.269, 18.304], [4.869, 5.618, 15.42], [8.138, 4.443, 21.732], [9.624, 3.315, 16.934], [7.026, 6.194, 22.018], [3.213, 9.698, 23.535], [8.472, 6.197, 23.54], [1.777, 2.699, 21.998], [6.866, 9.719, 19.942], [5.819, 8.041, 19.35], [8.795, 0.929, 16.053], [7.609, 1.945, 12.438], [7.03, 9.695, 22.014], [4.411, 2.56, 19.376], [4.467, 9.734, 19.32], [5.656, 2.693, 23.491], [5.611, 4.443, 21.532], [1.776, 6.2, 22.0], [2.892, 7.95, 21.716], [4.526, 4.79, 18.025], [8.141, 7.945, 21.727], [9.616, 7.946, 23.11], [8.086, 2.218, 17.534], [6.646, 6.093, 19.802], [5.612, 7.939, 21.532], [8.471, 2.693, 23.544], [9.618, 0.947, 23.109], [5.657, 6.192, 23.491], [2.656, 1.276, 15.72], [0.361, 4.449, 21.519], [5.668, 0.833, 19.411], [9.246, 0.901, 18.651], [7.104, 2.885, 15.727], [0.414, 2.699, 23.476], [5.552, 3.965, 16.244], [3.362, 10.242, 16.909], [4.36, 4.447, 23.113], [5.656, 9.696, 23.482], [5.748, 4.187, 19.496], [3.852, 2.874, 16.513], [2.895, 0.948, 21.714], [7.048, 4.251, 17.892], [4.36, 7.946, 23.113], [6.966, 2.551, 19.8], [7.549, 7.828, 18.154], [0.575, 1.063, 19.298], [2.891, 4.452, 21.717], [0.412, 6.197, 23.477], [0.728, 4.634, 15.89], [0.366, 0.953, 21.519], [4.361, 0.946, 23.111], [9.556, 5.307, 19.501], [1.523, 2.77, 19.896], [8.143, 0.946, 21.724], [8.245, 5.97, 18.149], [3.214, 2.699, 23.527], [3.214, 6.2, 23.532], [7.133, 8.973, 15.598], [1.351, 5.88, 19.973], [8.792, 5.514, 15.597], [1.435, 7.093, 14.159], [4.906, 8.725, 13.985], [9.354, 4.686, 14.684], [10.288, 8.899, 16.907], [9.428, 2.471, 15.005], [8.457, 9.637, 16.945], [0.757, 8.219, 16.262], [4.911, 7.965, 16.58], [5.213, 10.024, 15.871], [1.457, 0.164, 14.573], [9.67, 5.982, 16.612], [6.456, 0.705, 17.564], [6.858, 6.741, 13.174], [0.227, 5.215, 20.182], [1.781, 7.404, 12.864], [3.574, 6.41, 16.954], [4.359, 0.893, 14.84]]}, "structure_after_r2SCAN": {"cell_angstrom": [10.5, 10.5, 29.0], "elements": "O Si Si O O Si Si O O Si O O O O O O Si Si O O O O O Si O O O O O Si O O Si Si Si O O O O O Si O Si O O Si O Si O O O O O O Si Si Si O Si O Si O O O O O Si Si Si O O O O O O O Hf O O Hf Hf O Hf O Hf O O Hf O O O Hf O O Hf O Hf O O Hf O O O O Hf O O O Hf Hf O O O Hf O Hf O Hf O O O Hf O Hf O Hf O O O Hf O O Hf O O Hf O Hf O O O Hf O O O O B B O O O Sc Sc B O Sc O O O O B O Sc O", "tags": "01110110100100100000110011110000010110001101001101000110001101001101100012212112121121211212222111121122221221122221211121122112121112212211212211111111111111111111", "positions_angstrom": [[3.617, 1.126, 7.59], [1.111, 0.605, 13.035], [8.962, 1.137, 12.015], [9.589, 1.52, 10.567], [2.63, 7.328, 5.763], [7.004, 5.752, 11.903], [3.526, 1.392, 11.657], [6.095, 4.151, 6.0], [1.919, 5.981, 14.564], [1.507, 3.139, 6.386], [9.418, 0.23, 6.217], [2.049, 8.354, 10.193], [2.141, 4.634, 6.147], [0.182, 6.115, 6.209], [6.394, 2.88, 10.259], [10.441, 2.784, 6.053], [6.279, 2.517, 6.19], [1.749, 6.162, 6.539], [7.219, 9.412, 7.068], [8.988, 1.961, 8.14], [3.805, 10.342, 11.994], [7.719, 6.124, 15.691], [2.459, 2.173, 5.489], [8.832, 9.543, 7.169], [6.53, 4.3, 12.494], [7.431, 0.293, 9.935], [8.049, 8.119, 10.407], [6.29, 9.633, 11.9], [9.32, 8.074, 6.773], [2.61, 7.685, 8.858], [4.846, 8.746, 6.53], [6.202, 2.205, 7.789], [6.778, 5.261, 6.99], [1.177, 8.326, 11.544], [9.443, 6.507, 7.145], [10.129, 1.441, 13.12], [1.205, 2.918, 14.986], [1.699, 2.822, 7.98], [9.465, 6.393, 8.776], [7.808, 2.2, 5.738], [5.175, 7.331, 10.108], [6.007, 6.087, 10.662], [3.26, 8.761, 6.306], [10.389, 7.454, 11.126], [5.09, 1.649, 5.473], [9.194, 1.832, 6.515], [3.095, 1.611, 10.1], [4.84, 9.182, 12.41], [9.324, 9.931, 8.668], [8.474, 5.677, 11.182], [3.969, 6.852, 9.172], [2.619, 8.9, 7.784], [6.53, 4.688, 8.49], [0.913, 9.868, 12.003], [6.319, 2.827, 11.859], [3.077, 2.262, 8.617], [6.088, 8.315, 7.436], [6.265, 6.781, 6.946], [9.127, 6.892, 10.314], [2.168, 1.726, 12.481], [3.602, 1.123, 5.959], [0.748, 8.035, 14.714], [8.343, 5.433, 6.646], [1.749, 6.509, 8.146], [8.727, 10.05, 12.05], [4.498, 7.957, 11.427], [5.746, 3.326, 8.867], [8.831, 0.858, 9.294], [7.591, 9.542, 11.001], [5.972, 8.356, 9.068], [3.092, 10.142, 5.456], [4.138, 3.494, 8.717], [2.11, 7.96, 16.686], [0.499, 8.156, 21.253], [0.548, 9.907, 23.208], [1.697, 10.064, 19.467], [1.914, 9.906, 21.733], [2.141, 4.998, 17.176], [1.92, 1.762, 17.475], [7.162, 2.899, 21.751], [2.926, 9.191, 18.16], [5.751, 1.154, 21.263], [6.323, 7.503, 14.888], [4.818, 2.272, 12.127], [9.754, 4.65, 22.843], [3.926, 7.499, 18.678], [8.606, 9.903, 23.273], [2.968, 3.424, 18.086], [5.016, 5.87, 15.332], [8.274, 4.649, 21.464], [9.725, 3.493, 16.705], [7.162, 6.4, 21.751], [3.349, 9.904, 23.267], [8.608, 6.403, 23.273], [1.913, 2.905, 21.73], [6.985, 9.906, 19.633], [5.951, 8.246, 18.889], [8.866, 1.123, 15.868], [7.636, 1.995, 12.431], [7.166, 9.901, 21.746], [4.557, 2.752, 19.184], [4.579, 9.933, 19.029], [5.792, 2.899, 23.223], [5.747, 4.649, 21.265], [1.912, 6.406, 21.732], [3.028, 8.156, 21.449], [4.634, 4.943, 17.827], [8.277, 8.151, 21.459], [9.752, 8.152, 22.843], [8.206, 2.402, 17.372], [6.777, 6.311, 19.478], [5.748, 8.145, 21.264], [8.607, 2.899, 23.276], [9.754, 1.152, 22.842], [5.793, 6.398, 23.224], [2.771, 1.425, 15.502], [0.497, 4.654, 21.251], [5.776, 1.008, 19.177], [9.377, 1.099, 18.436], [7.268, 3.111, 15.44], [0.55, 2.905, 23.208], [5.689, 4.143, 16.009], [3.523, 10.369, 16.649], [4.495, 4.653, 22.845], [5.792, 9.902, 23.214], [5.904, 4.385, 19.246], [4.011, 3.033, 16.282], [3.031, 1.153, 21.447], [7.165, 4.431, 17.617], [4.496, 8.152, 22.845], [7.126, 2.744, 19.524], [7.87, 8.05, 17.91], [0.712, 1.258, 19.067], [3.027, 4.658, 21.449], [0.548, 6.403, 23.209], [0.863, 4.696, 15.691], [0.502, 1.159, 21.251], [4.497, 1.152, 22.843], [9.703, 5.43, 19.237], [1.643, 2.976, 19.633], [8.279, 1.152, 21.456], [8.417, 6.164, 17.906], [3.35, 2.904, 23.26], [3.35, 6.406, 23.264], [7.298, 9.212, 15.376], [1.484, 6.07, 19.702], [9.005, 5.733, 15.392], [1.543, 7.158, 14.003], [4.928, 8.792, 13.984], [9.502, 4.88, 14.465], [10.531, 9.126, 16.705], [9.332, 2.688, 14.781], [8.673, 9.792, 16.727], [0.929, 8.375, 16.034], [5.345, 8.118, 16.754], [5.389, 10.286, 15.713], [1.555, 0.188, 14.493], [9.887, 6.148, 16.41], [6.516, 0.991, 17.304], [6.916, 6.826, 13.088], [0.375, 5.385, 19.918], [1.909, 7.496, 12.725], [3.668, 6.547, 16.865], [4.498, 1.06, 14.618]]}, "run_times": ["melt and quench of 2 cells with the learned potential PET-MAD, 64 runs (164 atoms): 2,344 to 6,112 s each on 4 vCPUs (AMD EPYC, Intel Xeon).", "r²SCAN relaxation, 128 runs (164 atoms): 100 to 1,274 s each on 16 vCPUs (AMD EPYC, Intel Xeon).", "HSE06 single point, 4 runs (164 atoms): 484 to 896 s each on 16 vCPUs (AMD EPYC, Intel Xeon)."]}